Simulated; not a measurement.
{"series": "Core levels after adsorption of the compounds MF6 on amorphous Al₂O₃ with 7.2 OH per nm²", "what_changes": "the central atom M", "about": "These values are gathered from the members' own records, and the series may have further members that aren't given here. A pair of members is compared in the methods that have both. The methods disagree on it if two put it in opposite orders, each by more than any stated margin, and it's otherwise too close to tell if one is within that margin. Signs are counted likewise. A percentage is null where the mean size is within the margin. Agreement between methods doesn't show that they're right.", "quantities": [{"quantity": "shift of the named atom's line from the free molecule's, in eV", "methods_and_checks": ["Plane-wave PAW DFT in VASP 6.6.1, as the difference of total energies with and without a core hole, corrected on a surface for the hole's periodic images. Each functional takes the same structure, which r²SCAN+rVV10 in our DFT code relaxed, mostly from a learned potential's proposal. Each element's binding energies are tied to one measured line, so the functionals' agreement on their size shows little, and it's their changes between members that test them. The runs have a frozen core, and on our test molecules r²SCAN's 2p shifts of Al, Si, P and S were on average 6 to 7% larger than all-electron PySCF's, by up to 0.6 eV, and some metals' were off by as large a share or more. A small shift whose initial- and final-state parts nearly cancel can be off by a larger one. A member with unlike atoms of an element gives the sort that its note names. Unless the quantity names an element, that atom can be of another element from one member to the next, as the one that binds comes first. Outside metals each face has its own zero, its vacuum level, so a change of binding energy between faces includes that of their potentials, and spectra wouldn't show it as it stands. Members can differ in their site and coverage, and their own records have the known errors."], "members": [{"member": "MoF6", "note": "3d5/2 of Mo in MoF6, bonded to 6 F, and to O of the surface; counted from free MoF6's Mo bonded to 6 F; its own record has a doubt; its sort is unchecked against measurements. Its energy was slow to settle, probably as electrons drifted into a level that the hole pulls down, so every functional's value may include some or all of that transfer. Its values, but for PBEsol's, are from a second start, which stops sooner, with less transfer of electrons, and where a transfer is real the first may be the better.", "r²SCAN": -4.53, "HSE06": -4.65, "PBEsol": -4.46}, {"member": "WF6", "note": "4f7/2 of W in WF6, bonded to 6 F, and to O of the surface; counted from free WF6's W bonded to 6 F; its own record has a doubt; its sort is unchecked against measurements. Its energy was slow to settle, probably as electrons drifted into a level that the hole pulls down, so every functional's value may include some or all of that transfer.", "r²SCAN": -4.06, "HSE06": -4.13, "PBEsol": -3.97}], "agreement": {"margin": 0.1, "all methods": {"on_each_member's_sign": {"agree": 2, "disagree": 0}, "on_each_pair's_order": {"agree": 1, "disagree": 0}}, "HSE06 against r²SCAN": {"on_each_member's_sign": {"agree": 2, "disagree": 0}, "on_each_pair's_order": {"agree": 1, "disagree": 0}, "mean_difference": -0.095, "mean_absolute_difference_as_percent_of_the_mean_size": 2.2, "mean_absolute_difference_in_changes_between_members_as_percent_of_their_mean_size": 10.6}, "PBEsol against r²SCAN": {"on_each_member's_sign": {"agree": 2, "disagree": 0}, "on_each_pair's_order": {"agree": 1, "disagree": 0}, "mean_difference": 0.08, "mean_absolute_difference_as_percent_of_the_mean_size": 1.9, "mean_absolute_difference_in_changes_between_members_as_percent_of_their_mean_size": 4.3}}}, {"quantity": "F 1s binding energy from the clean face's vacuum level, in eV", "methods_and_checks": ["Plane-wave PAW DFT in VASP 6.6.1, as the difference of total energies with and without a core hole, corrected on a surface for the hole's periodic images. Each functional takes the same structure, which r²SCAN+rVV10 in our DFT code relaxed, mostly from a learned potential's proposal. Each element's binding energies are tied to one measured line, so the functionals' agreement on their size shows little, and it's their changes between members that test them. The runs have a frozen core, and on our test molecules r²SCAN's 2p shifts of Al, Si, P and S were on average 6 to 7% larger than all-electron PySCF's, by up to 0.6 eV, and some metals' were off by as large a share or more. A small shift whose initial- and final-state parts nearly cancel can be off by a larger one. A member with unlike atoms of an element gives the sort that its note names. Unless the quantity names an element, that atom can be of another element from one member to the next, as the one that binds comes first. Outside metals each face has its own zero, its vacuum level, so a change of binding energy between faces includes that of their potentials, and spectra wouldn't show it as it stands. Members can differ in their site and coverage, and their own records have the known errors."], "members": [{"member": "MoF6", "note": "1s of F in MoF6, bonded to Mo, and to Al of the surface; its own record has a doubt; its sort is unchecked against measurements", "r²SCAN": 689.71, "HSE06": 689.64, "PBEsol": 689.66}, {"member": "WF6", "note": "1s of F in WF6, bonded to W, and to Al of the surface; its sort is unchecked against measurements", "r²SCAN": 689.92, "HSE06": 689.84, "PBEsol": 689.85}], "agreement": {"margin": 0.1, "all methods": {"on_each_member's_sign": {"agree": 2, "disagree": 0}, "on_each_pair's_order": {"agree": 1, "disagree": 0}}, "HSE06 against r²SCAN": {"on_each_member's_sign": {"agree": 2, "disagree": 0}, "on_each_pair's_order": {"agree": 1, "disagree": 0}, "mean_difference": -0.075, "mean_absolute_difference_as_percent_of_the_mean_size": 0.0, "mean_absolute_difference_in_changes_between_members_as_percent_of_their_mean_size": 4.8}, "PBEsol against r²SCAN": {"on_each_member's_sign": {"agree": 2, "disagree": 0}, "on_each_pair's_order": {"agree": 1, "disagree": 0}, "mean_difference": -0.06, "mean_absolute_difference_as_percent_of_the_mean_size": 0.0, "mean_absolute_difference_in_changes_between_members_as_percent_of_their_mean_size": 9.5}}}, {"quantity": "shift from the substrate's own line, of a surface atom that the species has changed, in eV", "methods_and_checks": ["Plane-wave PAW DFT in VASP 6.6.1, as the difference of total energies with and without a core hole, corrected on a surface for the hole's periodic images. Each functional takes the same structure, which r²SCAN+rVV10 in our DFT code relaxed, mostly from a learned potential's proposal. Each element's binding energies are tied to one measured line, so the functionals' agreement on their size shows little, and it's their changes between members that test them. The runs have a frozen core, and on our test molecules r²SCAN's 2p shifts of Al, Si, P and S were on average 6 to 7% larger than all-electron PySCF's, by up to 0.6 eV, and some metals' were off by as large a share or more. A small shift whose initial- and final-state parts nearly cancel can be off by a larger one. A member with unlike atoms of an element gives the sort that its note names. Unless the quantity names an element, that atom can be of another element from one member to the next, as the one that binds comes first. Outside metals each face has its own zero, its vacuum level, so a change of binding energy between faces includes that of their potentials, and spectra wouldn't show it as it stands. Members can differ in their site and coverage, and their own records have the known errors."], "members": [{"member": "MoF6", "note": "2p3/2 of surface Al bonded to 5 O, and to F of the species; its own record has a doubt; its sort is unchecked against measurements", "r²SCAN": -0.34, "HSE06": -0.34, "PBEsol": -0.34}, {"member": "WF6", "note": "2p3/2 of surface Al bonded to 5 O, and to F of the species; its sort is unchecked against measurements", "r²SCAN": -0.3, "HSE06": -0.31, "PBEsol": -0.3}], "agreement": {"margin": 0.1, "all methods": {"on_each_member's_sign": {"agree": 2, "disagree": 0}, "on_each_pair's_order": {"agree": 0, "disagree": 0, "too_close_to_tell": 1}}, "HSE06 against r²SCAN": {"on_each_member's_sign": {"agree": 2, "disagree": 0}, "on_each_pair's_order": {"agree": 0, "disagree": 0, "too_close_to_tell": 1}, "mean_difference": -0.005, "mean_absolute_difference_as_percent_of_the_mean_size": 1.6, "mean_absolute_difference_in_changes_between_members_as_percent_of_their_mean_size": null}, "PBEsol against r²SCAN": {"on_each_member's_sign": {"agree": 2, "disagree": 0}, "on_each_pair's_order": {"agree": 0, "disagree": 0, "too_close_to_tell": 1}, "mean_difference": 0.0, "mean_absolute_difference_as_percent_of_the_mean_size": 0.0, "mean_absolute_difference_in_changes_between_members_as_percent_of_their_mean_size": null}}}]}